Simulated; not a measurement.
{"formula": "PdIrSe4", "space_group": "P2/m", "property": "electric field gradients and quadrupole couplings", "method": {"name": "r²SCAN+rVV10", "program": "dft", "known_error": "These runs use's own PAW data, which differ from the ground state's."}, "notes": ["The gradients are for atoms at rest. Vzz is the tensor's principal value of largest size. A coupling is the size of eQVzz/h, for the isotope's tabulated quadrupole moment Q (Stone, IAEA, INDC(NDS)-0833, 2021). A site's number counts its element's sites in the structure's order.", "Spin–orbit coupling is left out, which can move the gradients at and beside Ir. In our tests it moved some heavy elements' by next to nothing, and Bi's in Bi₂Se₃ by over half."], "caution": "Some of these results are doubtful; see the notes after them.", "structure": {"cell": {"a": 4.973, "b": 3.723, "c": 6.447, "beta": 92.32}, "sites": [["Pd", "1a", 0, 0, 0], ["Ir", "1f", 0, 0.5, 0.5], ["Se", "2m", 0.2661, 0, 0.3563], ["Se", "2n", 0.2516, 0.5, 0.8377]], "relaxed_in": "r²SCAN+rVV10", "starting_structure": "a calculated one from the Alexandria database"}, "values": {"sites": {"Pd": {"Vzz_1e21_V_per_m2": null}, "Ir": {"Vzz_1e21_V_per_m2": 11.0, "asymmetry": 0.17, "Vzz_axis": "at 71° to its shortest bond (to Se)", "isotope": "191Ir", "quadrupole_coupling_size_MHz": 216, "highest_NQR_line_MHz": 109}, "Se1": {"Vzz_1e21_V_per_m2": 18.4, "asymmetry": 0.18}, "Se2": {"Vzz_1e21_V_per_m2": 5.95, "asymmetry": 0.55}}}, "ground_state": {"method": "r²SCAN+rVV10", "program": "dft", "energy_above_hull_meV_per_atom": 15, "magnetic_order": "none"}, "notes_on_the_results": {"notes": ["In 10²¹ V/m², Vzz comes out as +4.96 (asymmetry 0.43) at Pd. That isn't given as a value, since it's what is left of large parts that cancel, on which our codes have disagreed.", "By Löwdin's projections in the DFT code, Ir's d orbitals hold 7.89 electrons, and dxy + dx²−y² − (dxz + dyz)/2 − dz² is +0.01, with z along the axis of Vzz. These counts move charge from anions to cations, so they compare only between sites with like neighbours, and to about 0.03 electron. A positive imbalance makes Vzz more positive, but uneven p orbitals, which aren't counted, often outweigh it.", "The gradient at Ir is less sure than the known error says.", "At Se1 and Se2, a coarser mesh of k-points may change the gradient by up to a quarter, or by 0.04 × 10²¹ V/m² where it is small."]}, "run_times": {"this_property": ["r²SCAN+rVV10 single point with electric field gradients (6 atoms, 3,240 k-points): 63 s on 16 vCPUs (Intel Xeon).", "r²SCAN+rVV10 single point with electric field gradients on a coarser k-mesh as a check (6 atoms, 1,512 k-points): 87 s on 4 vCPUs (Intel Xeon).", "r²SCAN+rVV10 single point (6 atoms, 720 k-points): 12 s on 16 vCPUs (AMD EPYC).", "Together these used 26 vCPU-minutes."]}}